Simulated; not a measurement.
{"title": "GeCl₂(g) → GeCl₂*, at the two atoms of one dimer (bare Ge and bare Ge) on otherwise H-covered Ge(001)-2×1", "sort": "addition to dangling bonds", "process": "epitaxy on Ge from the vapour, or its doping, pretreatment or contamination", "equation": "GeCl₂(g) → GeCl₂*", "surface": "H-covered Ge(001)-2×1: rows of dimers, eight to a cell. Each dangling bond bears H, except at the reacting site. The site is the two atoms of one dimer (Ge and Ge), which are bare. What it costs to uncover a site isn't counted. In the equation, * marks a group on the surface.", "molecules": ["dichlorogermylene"], "series": [{"series": "addition to dangling bonds, as the reaction changes (crystal: Ge; face: (001)-2×1; cover of the other sites: H; at the two atoms of one dimer (bare Ge and bare Ge))", "what_changes": "the reaction", "here": "GeCl₂(g) → GeCl₂*"}, {"series": "addition to dangling bonds, as the crystal changes (reaction: GeCl₂(g) → GeCl₂*; face: (001)-2×1; cover of the other sites: H; site: the two atoms of one dimer)", "what_changes": "the crystal", "here": "Ge, at the two atoms of one dimer (bare Ge and bare Ge)"}, {"series": "addition to dangling bonds, as the cover of the other sites changes (reaction: GeCl₂(g) → GeCl₂*; crystal: Ge; face: (001)-2×1; at the two atoms of one dimer (bare Ge and bare Ge))", "what_changes": "the cover of the other sites", "here": "H"}, {"series": "addition to dangling bonds, as the face changes (reaction: GeCl₂(g) → GeCl₂*; crystal: Ge; cover of the other sites: H)", "what_changes": "the face", "here": "(001)-2×1, at the two atoms of one dimer (bare Ge and bare Ge)"}], "method": {"slab": "The slab has 7 atomic layers, and was built at the bulk's r²SCAN+rVV10 lattice constants. Its lowest two layers are held, as is the underside's ending of H. The top's reconstruction and cover were chosen, and weren't tested against others. For this record DFT relaxed all but the 64 held atoms of the slab's 158 (Ge₁₁₂H₄₆), in a periodic cell of 16.00 by 16.00 Å at 90° (2.56 nm²) that is 27.5 Å high.", "dft": "Plane-wave PAW DFT in our DFT code, with a cutoff of 510 eV (around which the plane waves fade out), the single k-point (0.25, 0.25), Gaussian smearing of 0.02 eV and a dipole correction. Each gas is one molecule in a box, at the same cutoff. Structures were converged on r²SCAN+rVV10's own forces, to 0.03 eV/Å unless a doubt says otherwise, by our optimiser, in which a learned potential only chooses the next point. Each energy is then a single point with a search for lower electronic states, magnetic ones included. The values in HSE06-D3(BJ), rev-vdW-DF2 and RPBE are such single points on r²SCAN+rVV10's structures, and not those methods' own minima or saddles. RPBE has no dispersion term, so can put a state that dispersion binds, as it does a large adsorbed molecule, far too high.", "search": "Paths were searched with the potential PET-MAD (PET-MAD-S 1.6, learned from r²SCAN without spin), with D3(BJ) added. From 1 choice of reacting atoms it relaxed 96 poses with the bonds half made, tried to climb from 2 of them to saddles, and drove the bonds from 26 other starts, and found 18 paths, repeats included. One of the lowest paths was then tried in DFT. A lower path, or another reaction altogether, may exist. Any barrier between the gas and the path's start wasn't searched for in DFT.", "clusters": "A value “on a cluster” is the slab's in HSE06-D3(BJ), plus the named method's less HSE06-D3(BJ)'s on H12Cl2Ge10, which is cut from each structure around the reacting atoms, with H on its 12 cut bonds. A gas is its own cluster. Those runs are our DFT code's, all-electron and scalar-relativistic, with the functionals in x2c-TZVPPall with added diffuse functions, and with no counterpoise correction. Whatever the cluster leaves out, such as most of a molecule's binding by dispersion, stays the hybrid's. As a test of the cut, the change from r²SCAN+rVV10 to HSE06-D3(BJ) in the reaction energy differs by 0.03 eV between cluster and slab, or 2% of that value.", "zero_point_terms": "They are harmonic, from the vibrations of 9 atoms at and around the reacting bonds, with all the others held. Each is for r²SCAN+rVV10's own states, and needn't suit a method whose value is between others."}, "known_errors": ["This sort of step missed our check against measurements. Against the measured activation energy of acetylene's sticking on Si(001), with zero-point terms added and the lowest of our mechanisms, r²SCAN+rVV10 was 0.50 eV too low (311% of its size). On the same structures the error was 0.48 eV (302%) in HSE06-D3(BJ), 0.41 eV (255%) in rev-vdW-DF2, 0.01 eV (6%) in RPBE. An apparent activation energy of sticking is only a rough measure of the saddle's energy from the gas.", "In 94 random steps of this kind, a second search with two to four times the tries found a path more than 0.1 eV lower, or one with no barrier, in 6, where barriers averaged 1.0 eV. Six slower ones hadn't ended, and neither search can find a mechanism that wasn't among its routes.", "On our structures, mostly of non-metals, VASP's single points repeated 133 of r²SCAN+rVV10's barriers to 0.008 eV on average (1% of their mean size), and 159 reaction energies to 0.012 eV (1%). A finer k-mesh moved such values by under 0.01 eV on average (under 1%), and by 0.17 eV at most.", "Energies are electronic ones, extrapolated to no smearing, with no zero-point, thermal or entropy terms and no spin–orbit coupling. They hold for this slab and coverage, and the slab's size wasn't varied for this case."], "reacting_bonds": {"site_and_mechanism": "the Ge atom bridges the two sites", "bonds_to_form": ["Ge159–Ge11", "Ge159–Ge12"]}, "outcome": "No barrier was found along this path. DFT followed it downhill to the reacted state. It starts 0.17 eV below the reactants apart, with the gas's nearest atom 3.8 Å from one of the surface's. The gas can also stay whole, as the adsorbed complex, and the barrier from that is unknown.", "values": [{"quantity": "barrier from the path's start to its end", "definition": "No saddle was found, in r²SCAN+rVV10. The other methods didn't test that.", "eV": {"r²SCAN+rVV10": 0.0}}, {"quantity": "adsorption energy, with a bond of the step's already formed", "definition": "The energy of the adsorbed complex less that of the reactants apart. In that state Ge11–Ge159 formed already, so the step has begun. Only places near the reacting sites were searched.", "eV": {"r²SCAN+rVV10": -1.29, "HSE06-D3(BJ)": -1.41, "rev-vdW-DF2": -1.05, "RPBE": -0.19, "ωB97M-V on a cluster": -1.23}, "agreement": "The slab's 3 methods with dispersion agree on the sign, and span 0.36 eV, or 28% of r²SCAN+rVV10's value. RPBE, without dispersion, has the same sign as r²SCAN+rVV10.", "zero_point_term_to_add_eV": {"r²SCAN+rVV10": 0.03}}, {"quantity": "reaction energy", "definition": "The energy of the path's end less that of the reactants apart. It's negative where the step releases energy. The product is the minimum in which this path ends, and may not be the lowest.", "eV": {"r²SCAN+rVV10": -1.55, "HSE06-D3(BJ)": -1.59, "rev-vdW-DF2": -1.03, "RPBE": -0.49, "ωB97M-V on a cluster": -1.26}, "agreement": "The slab's 3 methods with dispersion agree on the sign, and span 0.56 eV, or 36% of r²SCAN+rVV10's value. RPBE, without dispersion, has the same sign as r²SCAN+rVV10.", "zero_point_term_to_add_eV": {"r²SCAN+rVV10": 0.04}}], "states": {"about": "All of these are r²SCAN+rVV10's, unless a key names another method. An atom's number is its place in the cell, and a bonded neighbour is any atom within about 1.3 times the sum of the covalent radii, which at a saddle can be a mere contact. Energies count from the surface before the step, with any arriving gas far away. Bader's charges are left out where their basins were doubtful, and on a slab with covalent bonds between like atoms, where their signs can mislead. Löwdin's are on another scale, and are too positive by the electrons that their orbitals miss, as their mean shows. A slab's gap and edges are those of the whole thin slab at its k-points, surface states and underside included, so they aren't the material's own. Those points omit Γ, so they can overstate even the slab's gap, and serve only to compare states. Where a molecule has no bound empty level, its LUMO is a state of its box. The dipole is the whole cell's, and is positive where its positive end is on top.", "in_order": [{"state": "the surface before the step", "is": "a minimum", "bonded_neighbours_Å": {"Ge11": "Ge23 2.43, Ge27 2.44, Ge12 2.50", "Ge12": "Ge11 2.50, Ge28 2.52, Ge24 2.52"}, "loewdin_charges_e": {"Ge11": 0.21, "Ge12": -0.1, "mean of all atoms": 0.03}, "gap_eV": {"r²SCAN+rVV10": 1.12, "HSE06-D3(BJ)": 1.5}, "band_edges_from_the_vacuum_eV": {"r²SCAN+rVV10": {"highest_filled": -5.08, "lowest_empty": -3.97}, "HSE06-D3(BJ)": {"highest_filled": -5.24, "lowest_empty": -3.74}}, "dipole_e_Å": 0.15}, {"state": "the arriving gas", "is": "a molecule of GeCl₂", "bonded_neighbours_Å": {"Ge159": "Cl160 2.18, Cl161 2.18"}, "loewdin_charges_e": {"Ge159": 0.61, "mean of all atoms": 0.05}, "homo_lumo_gap_eV": {"r²SCAN+rVV10": 3.62, "HSE06-D3(BJ)": 4.37}}, {"state": "the adsorbed complex", "is": "a minimum off the path, the lowest that was found with the gas whole, which may lie at another site", "energy_eV": -1.29, "lengths_Å": {"Ge159–Ge11": 2.62, "Cl161–Ge11": 3.43}, "bonded_neighbours_Å": {"Ge11": "Ge23 2.47, Ge27 2.47, Ge12 2.49, Ge159 2.62", "Ge159": "Cl160 2.29, Cl161 2.29, Ge11 2.62", "Cl161": "Ge159 2.29"}, "loewdin_charges_e": {"Ge11": -0.01, "Ge159": 0.37, "Cl161": -0.33, "mean of all atoms": 0.03}, "gap_eV": {"r²SCAN+rVV10": 0.93, "HSE06-D3(BJ)": 1.31}, "dipole_e_Å": -0.13}, {"state": "the path's start", "is": "no minimum, but the point from which DFT's free relaxation began, as the potential's search placed it", "energy_eV": -0.17, "lengths_Å": {"Ge159–Ge11": 4.63, "Ge159–Ge12": 4.42}}, {"state": "the path's end", "is": "a minimum", "energy_eV": -1.55, "lengths_Å": {"Ge159–Ge11": 2.45, "Ge159–Ge12": 2.44}, "bonded_neighbours_Å": {"Ge11": "Ge27 2.44, Ge23 2.44, Ge159 2.45, Ge12 2.59", "Ge12": "Ge28 2.44, Ge24 2.44, Ge159 2.44, Ge11 2.59", "Ge159": "Cl161 2.18, Cl160 2.18, Ge12 2.44, Ge11 2.45"}, "loewdin_charges_e": {"Ge11": -0.04, "Ge12": -0.04, "Ge159": 0.58, "mean of all atoms": 0.03}, "gap_eV": {"r²SCAN+rVV10": 1.78, "HSE06-D3(BJ)": 2.16}, "dipole_e_Å": -0.26}]}, "structures": {"about": "Positions in Å of the reacting groups and the atoms that hold them, with the vacuum along +z. The slab is periodic in its plane, so two bonded atoms may be printed a cell apart. The minima and saddles are r²SCAN+rVV10's.", "the path's start": "Ge11 9.08 8.00 14.96; Ge12 11.45 7.99 15.75; Ge23 8.08 5.96 14.08; Ge24 11.89 6.09 14.14; Ge27 8.08 10.04 14.08; Ge28 11.89 9.90 14.15; Ge159 9.27 7.17 19.51; Cl160 9.74 5.12 20.10; Cl161 10.01 8.24 21.26", "the path's end": "Ge11 8.71 8.00 15.24; Ge12 11.30 8.00 15.23; Ge23 8.09 5.95 14.07; Ge24 11.91 5.95 14.07; Ge27 8.09 10.05 14.07; Ge28 11.91 10.05 14.07; Ge159 10.00 8.00 17.31; Cl160 10.01 6.23 18.57; Cl161 10.00 9.76 18.59"}, "run_times": ["relaxations with the learned potential PET-MAD and D3(BJ) (158 atoms): 27 s on 8 vCPUs (Intel Xeon).", "search for the step's paths with the learned potential PET-MAD and D3(BJ) (161 atoms): 3,171 s on 16 vCPUs (AMD EPYC).", "r²SCAN+rVV10 relaxation in our DFT code, with the learned potential PET-MAD choosing the steps, 4 runs (158 to 161 atoms): 108 to 1,742 s each on 16 vCPUs (AMD EPYC, Intel Xeon).", "r²SCAN+rVV10 single point in our DFT code, with a search for lower electronic states, 6 runs (158 to 161 atoms): 271 to 783 s each on 16 vCPUs (AMD EPYC, Intel Xeon).", "r²SCAN+rVV10 relaxation of a molecule in our DFT code, with the learned potential PET-MAD choosing the steps (3 atoms): 22 s on 8 vCPUs (Intel Xeon).", "r²SCAN+rVV10 single point of a molecule in our DFT code, with a search for lower electronic states (3 atoms): 21 s on 8 vCPUs (AMD EPYC).", "r²SCAN+rVV10 search for saddles and their ends in our DFT code, with the learned potential PET-MAD choosing the steps (161 atoms): 662 s on 16 vCPUs (Intel Xeon).", "rev-vdW-DF2 single point of a molecule in our DFT code, with a search for lower electronic states (3 atoms): 19 s on 8 vCPUs (AMD EPYC).", "RPBE single point of a molecule in our DFT code, with a search for lower electronic states (3 atoms): 12 s on 8 vCPUs (AMD EPYC).", "HSE06-D3(BJ) single point of a molecule in our DFT code, with a search for lower electronic states (3 atoms): 21 s on 8 vCPUs (AMD EPYC).", "rev-vdW-DF2 single point in our DFT code, with a search for lower electronic states (158 atoms): 143 s on 16 vCPUs (AMD EPYC).", "RPBE single point in our DFT code, with a search for lower electronic states (158 atoms): 138 s on 16 vCPUs (AMD EPYC).", "HSE06-D3(BJ) single point in our DFT code, with a search for lower electronic states (158 atoms): 40 s on one H200.", "rev-vdW-DF2 single points on 2 structures in our DFT code, with a search for lower electronic states (161 atoms): 765 s on 16 vCPUs (Intel Xeon).", "RPBE single points on 2 structures in our DFT code, with a search for lower electronic states (161 atoms): 262 s on 16 vCPUs (AMD EPYC).", "HSE06-D3(BJ) single points on 2 structures in our DFT code, with a search for lower electronic states (161 atoms): 80 s on one H100.", "r²SCAN+rVV10 force constants by finite differences in our DFT code, 3 runs (158 to 161 atoms): 803 to 3,033 s each on 16 vCPUs (AMD EPYC, Intel Xeon, Intel Xeon 6975P-C).", "r²SCAN+rVV10 force constants by finite differences in our DFT code (3 atoms): 50 s on 8 vCPUs (AMD EPYC).", "single points of a molecule or a capped cluster in HSE06-D3(BJ), ωB97M-V, r²SCAN+rVV10, in a triple-zeta basis, in our DFT code, 2 runs (3 to 21 atoms): 7 to 26 s each on 8 vCPUs (AMD EPYC).", "single points of a molecule or a capped cluster in HSE06-D3(BJ), ωB97M-V, r²SCAN+rVV10, in a triple-zeta basis, in our DFT code, 2 runs (24 atoms): 61 to 92 s each on 16 vCPUs (Intel Xeon)."]}